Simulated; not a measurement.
{"formula": "Ca6Rh5O15", "space_group": "R32", "property": "band gap", "method": {"name": "HSE06, without phonons or spin–orbit coupling", "program": "dft", "known_error": "In our one test on a magnet of a 4d or 5d metal HSE06's gap was about 2 eV wider than the measured one, and in 44 magnetic insulators of 3d metals it missed by 0.7 eV on average."}, "notes": ["Whether the gap is direct is judged in the zone of the magnetic cell, which is twice as large as the crystal's primitive cell and folds its bands.", "An atomic sphere holds only a third to three quarters of a 4d or 5d ion's spin.", "The remaining notes are on the crystal's structure and ground state.", "r²SCAN can choose the wrong magnetic order, or give one to a crystal that really has none."], "caution": "Some of these results are doubtful; see the notes after them.", "values": {"band_gap_eV": 1.44, "gap_type": "direct", "least_direct_gap_eV": 1.44, "sizes_of_the_largest_moments_within_atomic_spheres_μB": {"Rh": 0.59, "O": 0.11}}, "structure": {"cell": {"a": 9.256, "c": 13.039}, "sites": [["Ca", "9d", 0.6494, 0, 0], ["Ca", "9e", 0.3109, 0, 0.5], ["Rh", "3a", 0, 0, 0], ["Rh", "6c", 0, 0, 0.2021], ["Rh", "6c", 0, 0, 0.3983], ["O", "9e", 0.8344, 0, 0.5], ["O", "18f", 0.0271, 0.1841, 0.7], ["O", "18f", 0.0613, 0.8767, 0.1018]], "relaxed_in": "r²SCAN", "starting_structure": "a guess, made by putting other elements into another crystal's structure, and relaxing or resizing it with learned potentials"}, "ground_state": {"method": "r²SCAN", "program": "dft", "energy_above_hull_meV_per_atom": 79, "band_gap_eV": 0.2, "magnetic_order": "antiferromagnetic", "kind_of_order_is_decided_in_this_method": false}, "notes_on_the_results": {"notes": ["HSE06 can hold up moments and open a false gap in a compound of a 4d or 5d metal that is really a metal, as many ruthenates and molybdates are.", "The remaining notes are on the crystal's structure and ground state.", "The magnetic order is undecided, since the states that were compared may fill their orbitals differently.", "In its magnetic order, a distortion strains the crystal by up to 0.3% and shifts atoms by up to 0.03 Å, which is averaged out in the structure that is given.", "The ground state leaves out spin–orbit coupling, which is strong on Rh, and can change or remove the moments, and with them the order and any gap."]}, "run_times": {"this_property": ["HSE06 single point with band energies, 2 runs (52 atoms, 16 k-points, spin-polarised): 2.6 min (bands at 5 k-points) and 4.8 min (bands at 4 k-points) on 32 vCPUs."]}}